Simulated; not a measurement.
{"formula": "Zr2Pd2Al", "space_group": "P4/mbm", "property": "orbital make-up of the electronic states", "method": {"name": "r²SCAN, with Löwdin's projections of the states", "program": "our DFT code", "known_error": "In our tests on 61 crystals, our DFT code and VASP agreed within 0.05 eV on a centre and 1 point on a share nine times in ten, but another choice of orbitals often changes a share by 10 to 60% of itself, and typically moves a centre by 0.1 eV, or by 0.3 for an early metal's d and 0.7 for a metal's p."}, "notes": ["Our DFT code projects the states on free atoms' orbitals, made orthogonal by Löwdin's method, and our own script averages over energy, so counts and shares are approximate.", "A shell's centre is the mean energy of the middle 80% of its filled states, over all its element's atoms, and its marks are the means around their 10% and 90% points. Its count includes its share of the bonds, so a formally empty shell has one too.", "Energies are from the Fermi level, and states are counted down to −12 eV, or −17 for Zr 4d and Al 3p. A shell may have gaps between its marks, so its centre is a mean and needn't be a level. Weight in a distant band can pull a mark far out, and the centre too.", "Densities of states are of both spins, and are converged to about 5%, except beside narrow peaks and in dips. Those at the Fermi level are averaged over about 0.1 eV, so beside a steep edge they take in its tail.", "The rest of the states lies in shells that aren't named, such as most elements' outer s, or in no orbital, as between the atoms. Most metals' empty p shells aren't projected on, so their neighbours' counts and shares take in part of that weight."], "values": {"filled_shells": {"Zr 4d": {"electrons_per_atom": 2.9, "centre_eV": -2.45, "lower_mark_eV": -5.2, "upper_mark_eV": -0.3}, "Pd 4d": {"electrons_per_atom": 9.1, "centre_eV": -4.08, "lower_mark_eV": -5.2, "upper_mark_eV": -2.7}, "Al 3p": {"electrons_per_atom": 2.4, "centre_eV": -2.51, "lower_mark_eV": -5.2, "upper_mark_eV": -0.5}}, "states_at_the_fermi_level_per_eV_per_atom": 0.56, "mean_states_per_eV_per_atom_in_ranges_from_the_fermi_level": {"−1.5 to 0 eV": 0.61, "−0.3 to 0 eV": 0.69, "0 to 0.3 eV": 0.52, "0 to 1.5 eV": 0.67}, "shares_at_the_fermi_level_percent": {"Zr 4d": 57, "Al 3p": 14, "Pd 4d": 10, "the rest": 18}, "states_at_the_fermi_level_per_eV_per_atom_of_its_element": {"Zr 4d": 0.8, "Pd 4d": 0.15, "Al 3p": 0.4}}, "structure": {"cell": {"a": 7.348, "c": 3.435}, "sites": [["Zr", "4g", 0.1734, 0.6734, 0], ["Pd", "4h", 0.3695, 0.8695, 0.5], ["Al", "2b", 0, 0, 0.5]], "relaxed_in": "r²SCAN", "starting_structure": "a calculated one from the Alexandria database"}, "ground_state": {"method": "r²SCAN", "program": "our DFT code", "energy_above_hull_meV_per_atom": 57, "magnetic_order": "none"}, "notes_on_the_results": {"notes": ["Within 1.5 eV of the Fermi level the density of states, per eV and atom and averaged over about 0.1 eV, is highest (0.99) at +1.10 eV. Within 1.5 eV of the Fermi level it is lowest (0.43) at +0.60 eV."]}, "run_times": {"this_property": ["Our DFT code, r²SCAN single point with density of states (10 atoms, 250 k-points, 1,539-point k-mesh for the density of states): 19 s on 16 vCPUs (Intel Xeon)."]}}